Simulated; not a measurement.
{"formula": "Mg0.625Cr0.375O", "space_group": "Fm-3m", "property": "random alloy", "of": {"alloy": "Mg1-xCrxO", "x": 0.375}, "method": {"name": "r²SCAN on a special quasirandom cell of 64 atoms, at 0 K and without the entropy of mixing", "program": "The DFT code, and icet 4.0 for the arrangement", "known_error": "We have no test on such alloys, and in our tests on eight alloys of two metals, the mixing energy missed the measured or fitted one by 17 meV per atom on average, and by 48 in Cu–Au."}, "notes": ["The cell's spins were started in the antiferromagnetic order that was found for CrO. No other start was tried, so a lower state may exist, and a real alloy's spins may be disordered. The mixing energy is taken from each end member's own lowest state, which for MgO has no moments.", "In our tests on metals, r²SCAN made strong magnets' moments 14% too large on average, and gave moments to many that have no magnetic order, which can also shift a mixing energy.", "Without a U, r²SCAN's gap in a compound with moments on an open d shell can be several times too narrow, or missing.", "The distances are means over each shared site's 6 nearest atoms in the structure that is given, and leave out any bond that the cell has formed since.", "The formation energy is relative to hcp Mg, antiferromagnetic bcc Cr and O₂ molecules."], "caution": "Some of these results are doubtful; see the notes after them.", "structure": {"cell": {"a": 4.309}, "sites": [[{"Mg": 0.625, "Cr": 0.375}, "4a", 0, 0, 0], ["O", "4b", 0.5, 0.5, 0.5]], "relaxed_in": "r²SCAN", "starting_structure": "one between the relaxed MgO and CrO, both begun in the structure of MgO, which is a measured one from the Crystallography Open Database"}, "values": {"mixing_energy_meV_per_atom": 12.1, "interaction_parameter_eV_per_shared_site": 0.103, "formation_energy_eV_per_atom": -2.466, "net_spin_moment_μB_per_atom": null, "mean_sizes_of_spin_moments_in_atomic_spheres_μB": {"Cr": 3.02}, "density_g_per_cm3": 4.25, "volume_Å3_per_atom": 9.91, "volume_above_vegards_law_percent": 3.9, "mean_lengths_of_the_given_structures_bonds_Å": {"Mg–O": 2.13, "Cr–O": 2.21}}, "ground_state": {"method": "r²SCAN", "program": "dft", "energy_above_hull_meV_per_atom": 174}, "notes_on_the_results": {"notes": ["The cell didn't keep the structure that is given, since it was strained by 7%, so its values are those of a distorted form.", "The cell has no gap in r²SCAN, so HSE06 wasn't run.", "By a learned potential, CrO would distort in this structure and gain 130 meV per atom. Its energy and volume leave that out, while the alloy's cell was free to distort, so the mixing energy may be too low, and the departure from Vegard's law may be the distortion's.", "Among measured and predicted phases the hull is of MgO (Fm-3m), MgCr2O4 (Fd-3m) and Cr, and lies 162 meV per atom below the end members in this structure, from which the mixing energy is taken.", "The mixing energy takes the end members on the cell's own k-points, and would be 12.3 meV per atom with them on their usual meshes. In our tests on small cells of metals, the k-points left errors of up to 4 meV per atom in the mixing energy.", "The cell's net moment of 0.12 μB per atom doesn't count as a value, since it depends on how this one arrangement shares the atoms between the two directions of spin.", "The structure is the supercell's average, in MgO's symmetry, and the atoms lie up to 0.46 Å from its sites. A learned potential took the relaxation's first steps, and DFT finished it."]}, "run_times": {"this_property": ["r²SCAN single point, 2 runs (2 atoms): 5 s (8×8×8 k-mesh, spin-polarised) and 6 s (2,000 k-points) on 4 vCPUs (Intel Xeon).", "r²SCAN relaxation (2 atoms, 8×8×8 k-mesh, 4 steps): 5 s on 4 vCPUs (Intel Xeon).", "r²SCAN single point with band energies, 2 runs (2 atoms, 8×8×8 k-mesh): 3 s (bands at 2 k-points) and 6 s (bands at 108 k-points) on 4 vCPUs (Intel Xeon).", "The learned potential PET-OMat, first guess at the structure, which DFT may not use (2 atoms): 8 s on 4 vCPUs (AMD EPYC).", "r²SCAN single point, 11 runs: from 4 s (2 atoms, 432 k-points, spin-polarised) to 41 s (2 atoms, 5,376 k-points) on 4 vCPUs (Intel Xeon), summing to 1.7 min.", "r²SCAN single point, 2 runs (spin-polarised): 40 s (4 atoms, 2,688 k-points) and 11 min (64 atoms, 168 k-points) on 16 vCPUs (Intel Xeon).", "r²SCAN relaxation, 4 runs (spin-polarised): from 8 s (2 atoms, 12×12×12 k-mesh, 7 steps) to 15 s (2 atoms, 22×22×22 k-mesh, 5 steps) on 4 vCPUs (Intel Xeon), summing to 49 s.", "r²SCAN relaxation, 2 runs (spin-polarised, 5 steps): 10 s (4 atoms, 4,950 k-points) and 4.2 min (64 atoms, 72 k-points) on 16 vCPUs.", "r²SCAN single point with band energies (4 atoms, 4,950 k-points, bands at 442 k-points, spin-polarised): 4 s on 16 vCPUs (AMD EPYC).", "The learned potential PET-OMat, relaxations of the shaken end members, with the choice of their supercell (64 atoms): 79 s on 4 vCPUs (AMD EPYC).", "icet and the learned potential PET-OMat, search for a special quasirandom structure, and its relaxation to start DFT from (64 atoms): 40 s on 4 vCPUs (AMD EPYC).", "r²SCAN relaxation, unconverged (64 atoms, 72 k-points, spin-polarised, 7 steps): 13 min on 16 vCPUs (Intel Xeon).", "Together these used 8.0 vCPU-hours.", "Its runs, timed or not, include those on its pure end members."]}}